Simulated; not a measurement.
{"formula": "GaAs", "crystal": "GaAs", "space_group": "F-43m", "property": "how much a point defect lowers the lattice thermal conductivity", "of": {"defect": "Si on Ga's site", "site": "4a (0, 0, 0)", "charge": 1, "unpaired_electrons": 0, "guest's_distance_from_that_site_in_r²SCAN_Å": 0.0, "masses_amu": {"Si": 28.1, "Ga": 69.7}, "1e20_per_cm3_as_percent_of_the_atoms": 0.23}, "series": ["Defects on Ga's site in GaAs, at a charge of +1, as scatterers of heat", "Si on Ga's site in GaAs, at each charge, as a scatterer of heat", "Si on Ga's site in different crystals, at a charge of +1, as a scatterer of heat"], "method": {"programs": "VASP 6.6.1 for the forces, phono3py 4.13 for three-phonon scattering and the Boltzmann equation, FourPhonon 1.3 for four-phonon scattering, and our own scripts for the sum over the three lowest branches, isotope scattering (by Tamura's formula), relaxations, force constants and T-matrix", "steps": ["The defect's spin and starting structure were taken from a separate search of ours in VASP, among several structures. By that search's energies in r²SCAN, set against HSE06's band edges, this is its stable charge for Fermi levels from 0 to 1.35 eV above the valence-band top, in a gap of 1.36 eV.", "It was relaxed in r²SCAN in supercells of 64 and 216 sites, and from r²SCAN's structure in HSE06 and in PBEsol in 64, each at that method's own lattice constants, in a uniform background charge. Since one k-point can distort a defect in the small supercell, r²SCAN relaxed it there with 4 symmetric ones, and the force that one alone then leaves was taken out of the other two methods' relaxations. Its distances and stretching constants are given for the large supercell in r²SCAN, and for the small one in the other two.", "In each of those, force constants were calculated for the guest and its first neighbours, and for any far-moved or spin-bearing atoms and their neighbours, by moves of ±0.02 Å, with symmetry used for equivalent atoms. In r²SCAN's small supercell that was done for the nearest 17 atoms, out to about the second neighbours, and every method takes the outer ones' part from there. HSE06 and PBEsol take the change from the small supercell to the large one from r²SCAN. Further out, to about 11 Å, the change in the force constants comes from the defect's strain and the pure crystal's third-order constants.", "Each phonon's rate of scattering is the T-matrix's, which holds to all orders for one defect in an endless crystal (after Mingo and others, 2010). It's averaged over the defect's orientations, multiplied by the concentration, and added to the phonon's other rates. A rate that is given for a frequency is a weighted mean over the phonons within about 12% of it, each scaled to it as the fourth power (or within about 20% and as the square, for the pure crystal's). So near a sharp resonance it can be far from the rate at that very frequency. Mass and bonds interfere, so their separate parts don't add up to the whole. A resonance here is a frequency at which one scattering channel's phase shift rises through an odd multiple of π/2, where that channel scatters as strongly as it can. It may be sharp or very broad, and is counted only if the shift goes on by at least 0.1π before it falls back. The shifts are found with the crystal's spectrum smoothed over about 0.2% of its highest frequency, so a resonance that needs a sharper feature of that spectrum, such as a flat band's edge, isn't counted. In 200 tests on coarser grids of frequencies and wavevectors, 96% gave the same result within 3%. In the others the lowest resonance moved by up to 60%, or was found on only one grid.", "The pure crystal was relaxed in each method, at 0 K and with no thermal expansion. HSE06's was relaxed in r²SCAN with the hybrid's change in the forces and stress added, as found in a supercell of 64 atoms.", "Its harmonic force constants come from moving each atom by ±0.02 Å, in r²SCAN in a supercell of 216 atoms. HSE06's and PBEsol's are those, plus the method's own difference from r²SCAN in 64 atoms. Each supercell has one k-point, away from Γ, and a cutoff of 420 eV. The host's Ga has its d shell in the PAW core. The dipoles' long-range part has VASP's Born charges in PBEsol, and the electronic permittivity in r²SCAN from our DFT code. It's multiplied by 1.01 in HSE06 and 0.88 in PBEsol, as fitted to their distant force constants.", "Its third- and fourth-order constants were fitted to the forces in small, randomly shaken supercells, in r²SCAN and in PBEsol. HSE06 has no fit of its own. It takes r²SCAN's, with the third order multiplied by 1.03, the ratio of the two methods' cubic forces in one shaken supercell.", "The conductivity is the lattice's alone, with three-phonon, four-phonon and natural isotope scattering, and is a mean over directions unless one is named. Relaxation times were summed over a mesh of 29,791 wavevectors, except in the three lowest branches, which our own script summed over 6,000 distinct ones that crowd towards Γ. There the three- and four-phonon rates are interpolated, with the three-phonon ones near Γ calculated on meshes two and four times as fine. For longer waves than were calculated, both are taken to fall as the square of the frequency. What the full solution of the Boltzmann equation adds to the relaxation times' result was taken from a mesh of 9,261 wavevectors, and the tunnelling between branches was added."], "known_error": "This method missed our pass mark against measurements at 300 K. For 11 impurities that give few free carriers, r²SCAN's added thermal resistivity is typically off by a factor of 1.6, either way, where the mark was 1.5. The worst three are off by 2.5 to 3, and the conductivity itself typically by 22%. Of 21 pairs of their samples that differ clearly, 15 are in the right order. A twelfth impurity gave no result. It's much worse for dopants that give free carriers. For five in Si, 3C-SiC and GaN, the measured added resistivity is typically four times r²SCAN's, and can be far more, probably because the carriers' own scattering is left out. So these values aren't those of a crystal with that many free carriers. The change in the force constants is cut off beyond the nearest atoms, in every method alike. Against r²SCAN's own forces for a frozen sound wave, on ten dopants, that put the bonds' part of the scattering off by about 10% in the middle of the acoustic band, and by a typical factor of 1.5 (2.7 at worst) at the lowest frequencies tested, either way. Against published calculations of 12 defects, r²SCAN's added resistivity is within 40% for nine. For three shallow dopants it's about two to four times smaller than theirs, which we haven't explained."}, "results": {"r²SCAN": {"mean_conductivity_at_300_K_without_free_carriers_W_per_m_K": {"pure": 43.2, "1e17 per cm³": 43.1, "1e18 per cm³": 43.0, "1e19 per cm³": 42.0, "1e20 per cm³": 35.5, "1e21 per cm³": 21.3}, "defects_per_cm3_that_lower_it_by": {"a tenth": 4.5e+19, "half": 9.5e+20}, "with_1e20_defects_per_cm3": {"fall_at_300_K_percent": 18, "added_thermal_resistivity_at_300_K_m_K_per_kW": 5.0, "conductivity_at_300_K_with_part_of_the_scattering_W_per_m_K": {"the change of mass alone": 38.2, "the change of the bonds alone": 38.9}, "other_conductivities_W_per_m_K": {"at 200 K": {"pure": 70.5, "with_defects": 53.7}, "at 400 K": {"pure": 30.7, "with_defects": 26.4}, "at 600 K": {"pure": 19.0, "with_defects": 17.3}, "with boundaries that limit free paths to 20 nm, at 300 K": {"pure": 7.19, "with_defects": 6.32}, "with boundaries that limit free paths to 100 nm, at 300 K": {"pure": 16.6, "with_defects": 13.5}, "with boundaries that limit free paths to 1000 nm, at 300 K": {"pure": 31.2, "with_defects": 24.8}}, "below_which_half_of_the_heat_is_carried_by_relaxation_times_at_300_K": {"frequency_THz": {"pure": 1.8}, "free_path_nm": {"pure": 190}}, "mean_scattering_rates_of_phonons_at_300_K_per_ns": {"0.5 THz": {"by_the_defects": 0.0055, "by_their_mass_alone": 0.0039, "by_their_bonds_alone": 0.0016, "in_the_pure_crystal": 2.2}, "1 THz": {"by_the_defects": 0.11, "by_their_mass_alone": 0.07, "by_their_bonds_alone": 0.029, "in_the_pure_crystal": 4.8}, "1.5 THz": {"by_the_defects": 0.84, "by_their_mass_alone": 0.46, "by_their_bonds_alone": 0.32, "in_the_pure_crystal": 9.0}, "2 THz": {"by_the_defects": 6.9, "by_their_mass_alone": 2.9, "by_their_bonds_alone": 3.9, "in_the_pure_crystal": 30}, "3 THz": {"by_the_defects": 46, "by_their_mass_alone": 20, "by_their_bonds_alone": 17, "in_the_pure_crystal": 49}, "4 THz": {"by_the_defects": 5.0, "by_their_mass_alone": 4.2, "by_their_bonds_alone": 1.1, "in_the_pure_crystal": 85}}}, "lowest_resonance": {"frequency_THz": 3.5}, "the_guest's_neighbours": [{"to": "4 As", "distance_Å": 2.4, "stretching_constant_eV_per_Å2": 6.3}], "Ga's_neighbours_in_the_pure_crystal": [{"to": "4 As", "distance_Å": 2.46, "stretching_constant_eV_per_Å2": 5.9}], "principal_stiffnesses_against_moving_that_atom_alone_eV_per_Å2": {"Si": [12.1, 12.1, 12.1], "Ga in the pure crystal": [9.6, 9.6, 9.6]}}, "HSE06": {"mean_conductivity_at_300_K_without_free_carriers_W_per_m_K": {"pure": 46.9, "1e17 per cm³": 46.9, "1e18 per cm³": 46.8, "1e19 per cm³": 45.6, "1e20 per cm³": 38.4, "1e21 per cm³": 22.8}, "defects_per_cm3_that_lower_it_by": {"a tenth": 4.4e+19, "half": 9.1e+20}, "with_1e20_defects_per_cm3": {"fall_at_300_K_percent": 18, "added_thermal_resistivity_at_300_K_m_K_per_kW": 4.7, "conductivity_at_300_K_with_part_of_the_scattering_W_per_m_K": {"the change of mass alone": 41.4, "the change of the bonds alone": 42.3}, "other_conductivities_W_per_m_K": {"at 200 K": {"pure": 76.5, "with_defects": 58.0}, "at 400 K": {"pure": 33.4, "with_defects": 28.7}, "at 600 K": {"pure": 20.8, "with_defects": 18.8}, "with boundaries that limit free paths to 20 nm, at 300 K": {"pure": 7.42, "with_defects": 6.52}, "with boundaries that limit free paths to 100 nm, at 300 K": {"pure": 17.3, "with_defects": 14.0}, "with boundaries that limit free paths to 1000 nm, at 300 K": {"pure": 33.3, "with_defects": 26.4}}, "below_which_half_of_the_heat_is_carried_by_relaxation_times_at_300_K": {"frequency_THz": {"pure": 1.8}, "free_path_nm": {"pure": 220}}, "mean_scattering_rates_of_phonons_at_300_K_per_ns": {"0.5 THz": {"by_the_defects": 0.0053, "by_their_mass_alone": 0.0037, "by_their_bonds_alone": 0.0016, "in_the_pure_crystal": 1.9}, "1 THz": {"by_the_defects": 0.1, "by_their_mass_alone": 0.066, "by_their_bonds_alone": 0.029, "in_the_pure_crystal": 4.4}, "1.5 THz": {"by_the_defects": 0.78, "by_their_mass_alone": 0.42, "by_their_bonds_alone": 0.29, "in_the_pure_crystal": 7.9}, "2 THz": {"by_the_defects": 6.2, "by_their_mass_alone": 2.6, "by_their_bonds_alone": 3.5, "in_the_pure_crystal": 27}, "3 THz": {"by_the_defects": 45, "by_their_mass_alone": 21, "by_their_bonds_alone": 17, "in_the_pure_crystal": 50}, "4 THz": {"by_the_defects": 9.7, "by_their_mass_alone": 4.4, "by_their_bonds_alone": 1.1, "in_the_pure_crystal": 70}}}, "lowest_resonance": {"frequency_THz": 3.6}, "the_guest's_neighbours": [{"to": "4 As", "distance_Å": 2.4, "stretching_constant_eV_per_Å2": 6.6}], "Ga's_neighbours_in_the_pure_crystal": [{"to": "4 As", "distance_Å": 2.45, "stretching_constant_eV_per_Å2": 6.1}], "principal_stiffnesses_against_moving_that_atom_alone_eV_per_Å2": {"Si": [12.7, 12.7, 12.7], "Ga in the pure crystal": [10.0, 10.0, 10.0]}}, "PBEsol": {"mean_conductivity_at_300_K_without_free_carriers_W_per_m_K": {"pure": 36.9, "1e17 per cm³": 36.9, "1e18 per cm³": 36.9, "1e19 per cm³": 36.2, "1e20 per cm³": 31.6, "1e21 per cm³": 19.7}, "defects_per_cm3_that_lower_it_by": {"a tenth": 6.1e+19, "half": "over 1e21"}, "with_1e20_defects_per_cm3": {"fall_at_300_K_percent": 14, "added_thermal_resistivity_at_300_K_m_K_per_kW": 4.6, "conductivity_at_300_K_with_part_of_the_scattering_W_per_m_K": {"the change of mass alone": 33.6, "the change of the bonds alone": 33.9}, "other_conductivities_W_per_m_K": {"at 200 K": {"pure": 61.0, "with_defects": 48.5}, "at 400 K": {"pure": 26.2, "with_defects": 23.3}, "at 600 K": {"pure": 16.1, "with_defects": 14.9}, "with boundaries that limit free paths to 20 nm, at 300 K": {"pure": 6.14, "with_defects": 5.52}, "with boundaries that limit free paths to 100 nm, at 300 K": {"pure": 13.6, "with_defects": 11.5}, "with boundaries that limit free paths to 1000 nm, at 300 K": {"pure": 25.8, "with_defects": 21.5}}, "below_which_half_of_the_heat_is_carried_by_relaxation_times_at_300_K": {"frequency_THz": {"pure": 1.6}, "free_path_nm": {"pure": 250}}, "mean_scattering_rates_of_phonons_at_300_K_per_ns": {"0.5 THz": {"by_the_defects": 0.0071, "by_their_mass_alone": 0.0048, "by_their_bonds_alone": 0.0021, "in_the_pure_crystal": 1.9}, "1 THz": {"by_the_defects": 0.14, "by_their_mass_alone": 0.09, "by_their_bonds_alone": 0.042, "in_the_pure_crystal": 5.0}, "1.5 THz": {"by_the_defects": 1.5, "by_their_mass_alone": 0.69, "by_their_bonds_alone": 0.75, "in_the_pure_crystal": 11}, "2 THz": {"by_the_defects": 11, "by_their_mass_alone": 4.3, "by_their_bonds_alone": 7.5, "in_the_pure_crystal": 44}, "3 THz": {"by_the_defects": 46, "by_their_mass_alone": 25, "by_their_bonds_alone": 26, "in_the_pure_crystal": 70}, "4 THz": {"by_the_defects": 3.3, "by_their_mass_alone": 3.8, "by_their_bonds_alone": 1.2, "in_the_pure_crystal": 130}}}, "lowest_resonance": {"frequency_THz": 3.2}, "the_guest's_neighbours": [{"to": "4 As", "distance_Å": 2.4, "stretching_constant_eV_per_Å2": 6.2}], "Ga's_neighbours_in_the_pure_crystal": [{"to": "4 As", "distance_Å": 2.46, "stretching_constant_eV_per_Å2": 5.9}], "principal_stiffnesses_against_moving_that_atom_alone_eV_per_Å2": {"Si": [11.5, 11.5, 11.5], "Ga in the pure crystal": [9.3, 9.3, 9.3]}}}, "agreement": "At 300 K, 1e20 of these defects per cm³ lower the mean conductivity by 18% in r²SCAN, 18% in HSE06 and 14% in PBEsol. So the methods agree closely on the added resistivity, whose largest value is 1.09 times the smallest. Beside that of the Ga that it replaces, the guest's mean stiffness is 26% higher in r²SCAN, 27% higher in HSE06 and 23% higher in PBEsol. In every method the changes of mass and of the bonds scatter about equally. The lowest resonance is at 3.5 THz in r²SCAN, 3.6 THz in HSE06 and 3.2 THz in PBEsol.", "structure": {"host": {"cell_in_Å": {"r²SCAN": {"a": 5.672}, "HSE06": {"a": 5.667}, "PBEsol": {"a": 5.683}}, "sites_in_r²SCAN": [["Ga", "4a", 0.0, 0.0, 0.0], ["As", "4c", 0.25, 0.25, 0.25]], "starting_structure": "a measured one from the Crystallography Open Database"}, "the_guest's_place_in_r²SCAN_as_fractions_of_the_cell": [0.0, 0.0, 0.0], "nearby_atoms_in_r²SCAN_in_Å_from_the_guest_with_x_along_a_and_y_in_the_plane_of_a_and_b": [["Si", 0.0, 0.0, 0.0], ["As", 1.38, 1.38, 1.38], ["As", -1.38, -1.38, 1.38], ["As", -1.38, 1.38, -1.38], ["As", 1.38, -1.38, -1.38], ["Ga", 2.84, 2.84, -0.03], ["Ga", -2.84, -2.84, -0.03], ["Ga", -2.84, -0.03, -2.84], ["Ga", 0.03, 2.84, -2.84], ["Ga", 2.84, -0.03, 2.84], ["Ga", 0.03, -2.84, 2.84], ["Ga", 2.84, -2.84, 0.03], ["Ga", -0.03, -2.84, -2.84], ["Ga", 2.84, 0.03, -2.84], ["Ga", -2.84, 2.84, 0.03], ["Ga", -2.84, 0.03, 2.84], ["Ga", -0.03, 2.84, 2.84]]}, "notes": {"on all the methods": ["These values are for this defect alone, spread at random, with no clusters or precipitates. The higher concentrations may be far more than the crystal can dissolve.", "A charged defect comes with free carriers or with other defects that balance its charge, and their own scattering is left out, as is any heat that carriers conduct. For a shallow dopant, the free carriers can scatter more than the dopant does.", "The charge's pull on the ions is included only within the supercell. In 16 tests in r²SCAN, carrying it on to 11 Å by Coulomb's law typically raised the added resistivity by about 10% (from −4 to +21%), so it's probably a little low here, unless other charges screen that pull. The rates at the lowest frequencies typically rose by half, and at most nearly threefold, while some others fell. In 56 more tests it moved the lowest resonance by over 10% in about a tenth, and at most by a factor of two.", "Spin–orbit coupling is left out.", "In r²SCAN, the added resistivity at 1e20 per cm³ changes by 0.88% without the finest mesh of wavevectors, by relaxation times, and by 4.2% if the second neighbours' own force constants come from the strain alone.", "The pure crystal's own force constants and scattering rates were calculated once beforehand, in 113 core-hours, which the runs below leave out.", "VASP prints its BRMIX warning once in a charged cell's first, rough run, since that starts from neutral atoms' density. That one is harmless."]}, "run_times": ["r²SCAN relaxation in VASP, 2 runs (64 to 216 atoms): 786 to 886 s each on 32 vCPUs (AMD EPYC).", "r²SCAN relaxation in VASP (64 atoms): 66 s on 16 vCPUs (AMD EPYC).", "r²SCAN force constants in VASP (64 atoms): 769 s on 16 vCPUs (AMD EPYC).", "the change in the force constants, and the supercell's stability, 4 runs: 2 s each on 4 vCPUs (AMD EPYC, Intel Xeon).", "r²SCAN force constants in VASP, 2 runs (216 atoms): 1,203 to 1,398 s each on 32 vCPUs (AMD EPYC, Intel Xeon).", "the T-matrix, and the Boltzmann equation in phono3py, 3 runs: 228 to 374 s each on 16 vCPUs (AMD EPYC).", "the scattering's phase shifts, for any resonances, 3 runs: 65 to 88 s each on 16 vCPUs (AMD EPYC).", "HSE06 relaxation in VASP (64 atoms): 426 s on 16 vCPUs (AMD EPYC).", "HSE06 force constants in VASP (64 atoms): 1,226 s on 16 vCPUs (Intel Xeon).", "PBEsol relaxation in VASP (64 atoms): 62 s on 16 vCPUs (AMD EPYC).", "PBEsol force constants in VASP (64 atoms): 242 s on 16 vCPUs (AMD EPYC)."]}